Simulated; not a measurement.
{"formula": "Ca3PbPo4", "space_group": "Pmmm", "property": "refractive index and optical absorption", "method": {"name": "r²SCAN with spin–orbit coupling, by independent particles, with the shift that would give HSE06's gap without the coupling, and without excitons, local fields or phonons", "program": "dft", "known_error": "In our tests it missed 15 measured gaps of compounds of Tl, Pb or Bi by 0.4 eV on average, mostly too low, and eight refractive indices were 4% too high."}, "notes": ["Each transition is smeared by 0.1 eV, which limits how well an onset is placed.", "The remaining notes are on the crystal's structure and ground state.", "Nearly all the compounds of Po from which the hull is built are copies of like elements' compounds, so a missing competing phase is likelier than usual.", "The ground state's two gaps alone don't show whether spin–orbit coupling has inverted the bands.", "Without spin–orbit coupling, the gap in r²SCAN+rVV10 of a compound of Pb, Bi or Po can be far wider than the real one, as it is in PbTe and Bi₂Te₃.", "With spin–orbit coupling a gap in r²SCAN+rVV10 is usually too narrow, unless the bands are inverted, so it needn't be nearer the real one than the gap without."], "caution": "Some of these results are doubtful; see the notes after them.", "values": {"refractive_index_at_long_wavelengths": 3.43, "electronic_permittivity": 11.7, "refractive_index_at_589_nm": 3.14, "refractive_index_at_589_nm_by_polarisation": {"along a": 3.3, "along b": 1.86, "along c": 3.92}, "birefringence_at_long_wavelengths": 0.631, "birefringence_at_589_nm": 2.059, "abbe_number": null, "onset_of_direct_absorption_at_1_per_μm_eV": 1.21, "onset_above_band_gap_eV": 0.36, "onset_of_direct_absorption_at_10_per_μm_eV": 1.32, "direct_absorption_at_589_nm_per_μm": 22, "efficiency_of_an_ideal_solar_cell_0.5_μm_thick_by_direct_absorption_percent": 20.2}, "structure": {"cell": {"a": 4.622, "b": 6.535, "c": 9.269}, "sites": [["Ca", "1a", 0, 0, 0], ["Ca", "2t", 0.5, 0.5, 0.249], ["Pb", "1c", 0, 0, 0.5], ["Po", "1e", 0, 0.5, 0], ["Po", "1g", 0, 0.5, 0.5], ["Po", "2s", 0.5, 0, 0.2454]], "relaxed_in": "r²SCAN+rVV10", "starting_structure": "a guess, made by putting other elements into a structure that a learned potential had relaxed, and scaling its cell"}, "ground_state": {"method": "r²SCAN+rVV10", "program": "dft", "energy_above_hull_meV_per_atom": 14, "magnetic_order": "none"}, "notes_on_the_results": {"notes": ["Every transition is moved up by 0.14 eV, which without the coupling would make the least direct gap 1.68 eV, as in HSE06. The coupling narrows r²SCAN's least direct gap by 0.47 eV, to 1.08 eV, which the shift makes 1.21 eV. It narrows r²SCAN's band gap by 0.83 eV, and the same change turns the 1.68 eV in HSE06 into 0.85 eV.", "The absorption at 589 nm is rough: near that height above the edge, a sum on this k-mesh without the coupling is up to 80% off the converged absorption. The absorption that is given below without the coupling is the converged one.", "Some polarisation reaches 1 per μm at 1.21 eV, and at 1.51 eV all of them do, a spread of 0.30 eV. By axis, it is first reached at 1.31 eV along a, 1.21 eV along b and 1.51 eV along c.", "Up to 8 eV, the mean ε₂, smoothed by 0.1 eV, has peaks of 12 at 1.7 eV and 13 at 3.2 eV.", "Light of 589 nm lies above the direct gap, so the index there is the real part of a complex one, which we haven't tested and which can change fast with the wavelength. The mean index rises by 0.4540 from 656 to 486 nm, for an Abbe number of 4.7, which doesn't count, since the crystal absorbs at or near those wavelengths.", "Sunlight (AM1.5G) offers 52.3 mA/cm² above the band gap of 0.85 eV, of which a film 500 nm thick on a mirror, with no reflection at its front, absorbs 39.4 by direct transitions. With only the radiative loss of a perfect absorber with that gap, a film's efficiency would be 20.2%.", "Without the coupling, by the same functional and shift, absorption would reach 1 per μm at 1.68 eV, which is at its band gap of 1.68 eV; the spread between polarisations would be 0.75 eV; at 589 nm the absorption would be 17 per μm and the index 4.01; a film's efficiency would be 29.3%."]}, "run_times": {"this_property": ["r²SCAN single point, 2 runs (8 atoms): 15 s (36 k-points) and 18 s (140 k-points) on 4 vCPUs.", "r²SCAN single point with band energies, 6 runs (8 atoms, 36 k-points): from 14 s (bands at 10 k-points) to 26 s (bands at 44 k-points) on 4 vCPUs, summing to 1.8 min.", "HSE06 single point with band energies (8 atoms, 32 k-points, bands at 5 k-points): 26 s on 16 vCPUs (Intel Xeon).", "r²SCAN+SOC single point with band energies (8 atoms, 36 k-points, with a search for the band edges over many further k-points): 5.4 min on 16 vCPUs (Intel Xeon).", "r²SCAN+SOC single point with independent-particle optics (8 atoms, 108 k-points, 2,916-point k-mesh for the optics, 128 empty bands): 37 min on 32 vCPUs (Intel Xeon).", "r²SCAN single point with independent-particle optics (8 atoms, 108 k-points, 2,916-point k-mesh for the optics, 64 empty bands): 6.3 min on 16 vCPUs (Intel Xeon).", "r²SCAN single point with independent-particle optics (8 atoms, 72 k-points, 64 empty bands, k·p interpolation between the k-points): 17 min on 4 vCPUs (Intel Xeon).", "Together these used 24 vCPU-hours."]}}